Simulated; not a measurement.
{"step": "Ir(acac)3* → Ir(acac)2* + acac*", "covered_by": "acac*, 2 in the cell, or 1.2 a nm²", "abbreviations": {"acac": "acetylacetonate, C5H7O2"}, "face": "Ir(111)", "about": "Part of a network of reactions for the thermal atomic layer deposition of Ir on itself. The slab was cut from the crystal at rev-vdW-DF2's lattice (a = 3.859 Å), and is 11.1 Å thick, with its lowest 67% of atoms held. In rev-vdW-DF2's tests of this slab with Cl, CO and an adatom, a finer k-mesh than the energies' moved an energy of adsorption by up to 0.02 eV (1.0%), a wider cell (where the site was the same) by 0.05 eV (2.3%), and more held layers by 0.06 eV (2.9%), where the percentages are of those energies' mean size.", "method": "Plane-wave PAW DFT in our DFT code. rev-vdW-DF2 made the structures and vibrations, from starts that learned potentials proposed, and r²SCAN+rVV10, optB88-vdW and RPBE are single points on those structures. optB88-vdW is close kin to rev-vdW-DF2, so their agreement shows little. RPBE has no dispersion, so it binds large fragments too weakly, to the slab and to each other. A star marks what is adsorbed. Energies are electronic, with no zero-point energy unless they say so. PET-MAD ran with D3 dispersion. The slab is Ir150, with its lowest 100 atoms held, in a cell of 1.61 nm² by 32.5 Å, with a dipole correction. Its k-mesh is 2×2 shifted for structures and 3×3 shifted for energies, which are extrapolated from a Gaussian smearing of 0.2 eV. Each energy had a search for lower electronic states. rev-vdW-DF2's also tested for a magnet, and the other methods have spin only where it found one. In a bond or a structure the slab's atoms are marked (s) and the layer's (l), and z is from the slab's highest atom under the layer alone. Atoms count as bonded within 1.22 times the sum of their covalent radii plus 0.1 Å, and hollows of different stacking aren't told apart. Wavenumbers are with the slab held still, so by the reduced mass the stretch of a bond to one of its atoms is too low, by up to about half where that atom is much the lighter. The layer is held still too, so the stretch of a heavy atom's bond to one of its light atoms can be several times too low. The layer's copies are spectators, and whatever the equation names is added to them. Every structure has that same count, which stay whole on the slab but are arranged anew, and its energy is taken against the layer alone, as its own search arranged it, which needn't be the lowest way. What is added can squeeze the spectators into the rest of a small cell, which can cost more than on a wide face at this coverage. Only a metal atom that is added, bare or in a complex, may bond to spectators, and not if one of its ligands is their like. Any other bond to one counts as another species, and so as another step. Whether such a layer would form, or last at a process's temperature, isn't tested here. Each reactant and product is at its lowest found, in a cell of its own with the whole layer. But Ir(acac)3* was sought by landing the free molecule, so a lower form may lie behind a barrier. A path may pass through such a form, and the values still count from the given one.", "the_layer_alone_in_rev-vdW-DF2": {"copies_by_their_bonds": {"C to 1 Ir (×2); O to 1 Ir (×2)": 2}}, "search": "The learned potential PET-MAD began 32 scans, tried tops in 96 further arrangements of the spectators, and refined the lowest. A further search put DFT's top on the clean face among the spectators. Another search began from a low pose of Ir(acac)3* that DFT had relaxed. DFT tried only the lowest few paths, and a lower one may exist. Moves between sites, of the spectators too, are taken to be faster than the step.", "known_errors": ["Against 15 barriers of small molecules on Ru, Rh, Ir and NiAl, derived from measurements (three are those of functionals that match molecular beams, one of them RPBE), the mean absolute error was 0.41 eV (46% of the mean size) in rev-vdW-DF2, 0.50 (55%) in r²SCAN+rVV10, 0.35 (39%) in optB88-vdW and 0.16 (18%) in RPBE. On average rev-vdW-DF2 put the 7 from the gas 0.56 eV (77%) too low, the 5 splittings on the surface 0.29 eV (31%) too low and the 3 recombinations 0.28 eV (22%) too high. In rev-vdW-DF2, 29 differences between them of over 0.2 eV (0.87 on average) were 58% off, and 86% had the right sign. So rev-vdW-DF2 missed our pass mark (0.2 eV and 25%, with differences under 50% off and 85% right in sign). RPBE met it. Trends between faces are barely tested. No measured case had a halogen, a precursor or a large ligand, or was on Mo or a silicide.", "In all 26 whole reactions that were checked against tabulated enthalpies (of metal halides, carbonyls and RuO₄), all four methods put the way from the gaseous precursor to the film too far uphill, by a mean 1.6 to 1.9 eV a molecule (47% to 57% of the mean size). Their spread doesn't show this error, and how it's shared among the steps is unknown.", "That check is of clean faces. Among spectators only two values were checked, water's binding among O on Ru and CO's barrier to burning among O on Rh (with 0.44 of a layer, against the measured 0.5), and the mean absolute error was 0.18 eV (20% of the mean size) in rev-vdW-DF2, 0.33 (37%) in r²SCAN+rVV10, 0.18 (21%) in optB88-vdW and 0.27 (30%) in RPBE. These are too few for a pass.", "A lower arrangement may exist. A fragment that is no step's reactant has seldom had such a start.", "Of 161 random states and tops on covered faces, a search twice as long from another seed found one lower by over 0.1 eV for 29 (18%), by 1.12 eV at most, and only a higher one for 25. It found one for 1 of the 2 that had none.", "In 14 random cases with no spin in the narrower cells, VASP's r²SCAN+rVV10 gave the saddles' heights over their two ends within 0.008 eV of this program's on average (1.0% of their mean size), and 0.04 eV at worst."], "outcome": "The top is a saddle that was converged on DFT's forces, with a negative curvature along its mode. DFT relaxations from its two sides gave the structures before and after it. Those could stop at 0.05 eV/Å, so either may be a shelf and no true minimum. It's the highest point of a path of several stages, not all of which DFT followed. The reactants are still whole on both sides of this saddle, so it only changes how they're bound. A further search went on from there towards the products, and its top lies 0.55 eV lower in rev-vdW-DF2.", "top_above_the_reactants_eV": {"clean": {"rev-vdW-DF2": 1.4, "r²SCAN+rVV10": 1.53, "optB88-vdW": 1.24, "RPBE": 1.28}}, "top_above_the_free_molecule_eV": {"clean": {"rev-vdW-DF2": -0.82, "r²SCAN+rVV10": -1.52, "optB88-vdW": -0.98, "RPBE": 2.8}}, "rates": {"about": "By transition-state theory, at kT/h over the highest in free energy of the top and the two sides, with no tunnelling, diffusion or count of equivalent paths. Where two fragments meet, a constant is per site, and is to be multiplied by both coverages. The adsorbate's atoms vibrate harmonically on a rigid slab, with imaginary modes and those under 50 cm⁻¹ raised to that, which understates the entropy of what is loosely bound. They leave out the layer's own vibrations and the entropy of its arrangements. The products apart have no energy here, so no rise to them is counted.", "°C": [200, 300, 400], "from_the_gas": {"about": "Of an ideal gas that is trapped at every collision, and then either leaves or takes this step, on 15 sites a nm². It assumes a free way to where the path begins, which may be a ready hole in the layer, so the real chance may be orders of magnitude lower.", "collisions_per_site_and_s_at_10_Pa": [3600.0, 3300.0, 3100.0], "log10_chance_per_collision_if_the_way_in_is_free": {"rev-vdW-DF2": [-5.4, -6.1, -6.5], "r²SCAN+rVV10": [0.0, 0.0, -0.6], "optB88-vdW": [-2.8, -3.9, -4.7], "RPBE": [-53.9, -46.1, -40.6], "range": [53.9, 46.1, 40.0], "range_without_RPBE": [5.4, 6.1, 5.9]}}}, "in_rev-vdW-DF2": {"apart": {"Ir(acac)3*": "C to 1 Ir (×4); O to 1 Ir (×2)"}, "along_the_path": {"before": {"eV_against_the_top_on_the_structures_mesh": -0.11, "parting_Ir1–O35_Å": 2.12, "bonded": "Ir to 1 Ir; C to 1 Ir (×3); O to 1 Ir (×2)"}, "top": {"eV_against_the_top_on_the_structures_mesh": 0.0, "parting_Ir1–O35_Å": 2.56, "bonded": "Ir to 2 Ir; C to 1 Ir (×3); O to 1 Ir (×2)"}, "after": {"eV_against_the_top_on_the_structures_mesh": -1.35, "parting_Ir1–O35_Å": 4.29, "bonded": "Ir to 1 Ir; C to 1 Ir (×4); O to 1 Ir (×3)"}}, "at_the_top": {"bonds_to_the_slab_Å": {"Ir1–Ir(s)": [2.83, 3.08], "C8–Ir(s)": [2.17], "C10–Ir(s)": [2.16], "O15–Ir(s)": [2.06], "C36–Ir(s)": [2.21], "O43–Ir(s)": [2.23]}, "own_bonds_Å": {"C2–C6": 1.5, "Ir1–O7": 1.97, "C6–O7": 1.28, "C6–C8": 1.44, "C8–C10": 1.5, "C10–C11": 1.51, "Ir1–O15": 2.02, "C10–O15": 1.43, "C16–C20": 1.51, "Ir1–O21": 2.09, "C20–O21": 1.28, "C20–C22": 1.4, "C22–C24": 1.41, "C24–C25": 1.51, "Ir1–O29": 2.06, "C24–O29": 1.28, "C30–C34": 1.51, "C34–O35": 1.25, "C34–C36": 1.5, "C36–C38": 1.46, "C38–C39": 1.5, "C38–O43": 1.26}, "bader_charge_e": -0.41, "bader_charges_e": {"Ir1": 1.2, "C2": 0.01, "C6": 0.72, "O7": -1.01, "C8": -0.1, "C10": 0.37, "C11": 0.03, "O15": -0.92, "C16": 0.02, "C20": 0.75, "O21": -1.05, "C22": -0.07, "C24": 0.75, "C25": 0.02, "O29": -1.04, "C30": -0.02, "C34": 0.87, "O35": -1.1, "C36": -0.12, "C38": 0.8, "C39": -0.0, "O43": -1.06}, "work_function_eV": {"the_layer_alone": 4.45, "with_it": 3.45}, "wavenumbers_cm-1": "87i 12 50 55 68 69 82 84 96 108 116 124 134 140 144 151 156 161 193 198 200 209 212 218 230 241 247 251 255 270 281 291 300 313 343 384 416 424 427 441 451 461 508 530 536 550 592 593 596 634 638 647 666 708 762 794 822 857 883 920 938 939 941 965 969 983 987 991 999 1001 1002 1009 1013 1016 1028 1067 1137 1146 1188 1194 1194 1252 1314 1326 1332 1336 1337 1343 1348 1358 1390 1393 1396 1402 1407 1408 1412 1419 1421 1422 1423 1427 1455 1463 1469 1515 1535 1541 2888 2904 2907 2917 2924 2953 2956 2967 2968 2998 2998 3006 3006 3018 3029 3045 3046 3054 3056 3057 3106", "to_the_nearest_spectators_Å": ["H37–H(l) 1.84", "H31–O(l) 2.25"], "structure_Å": "Ir1 0.00 0.00 2.58; C2 1.24 -3.98 3.26; H3 1.05 -4.88 2.65; H4 0.92 -4.17 4.30; H5 2.32 -3.78 3.25; C6 0.46 -2.81 2.74; O7 0.92 -1.67 3.08; C8 -0.74 -3.06 1.98; H9 -1.03 -4.12 2.10; C10 -1.99 -2.22 1.97; C11 -2.87 -2.46 3.18; H12 -2.30 -2.25 4.10; H13 -3.75 -1.80 3.15; H14 -3.21 -3.51 3.18; O15 -1.71 -0.82 1.89; C16 -1.59 0.27 6.63; H17 -1.21 0.74 7.54; H18 -2.54 0.74 6.33; H19 -1.80 -0.79 6.84; C20 -0.61 0.36 5.49; O21 -1.03 -0.12 4.39; C22 0.66 0.93 5.69; H23 0.88 1.26 6.70; C24 1.69 1.06 4.75; C25 3.03 1.55 5.25; H26 3.80 0.81 5.03; H27 3.31 2.48 4.73; H28 3.00 1.74 6.33; O29 1.66 0.80 3.49; C30 -3.54 3.36 3.16; H31 -4.30 2.58 2.99; H32 -3.41 3.50 4.25; H33 -3.87 4.32 2.74; C34 -2.20 2.95 2.61; O35 -1.87 1.75 2.67; C36 -1.30 4.07 2.19; H37 -1.65 5.01 2.63; C38 0.09 3.72 2.48; C39 0.94 4.49 3.45; H40 0.34 4.91 4.28; H41 1.73 3.84 3.83; H42 1.43 5.32 2.90; O43 0.59 2.68 1.99; Ir(s) -1.47 -0.33 -0.10; Ir(s) 1.26 -0.32 0.07; Ir(s) -0.04 -2.77 -0.05; Ir(s) -2.79 -2.69 0.02; Ir(s) -1.45 4.36 0.01; Ir(s) -0.03 2.04 -0.06; H(l) -0.59 6.52 2.67; O(l) -6.09 1.80 1.88"}}, "notes": ["On the clean face, the reactants are still whole on both sides of the saddle, so it only changes how they're bound.", "In RPBE the reactant lies above the free molecule at this structure, so barriers and rates from that state mean little there."], "doubts": ["The barrier to getting through the layer from the gas has no estimate here, and may be what limits this step."], "run_times": ["a search for a fragment's layers with the learned potential PET-MAD (276 atoms): 7,503 s on 16 vCPUs (AMD EPYC).", "anneals by molecular dynamics, and relaxations with a learned potential, and not DFT (178 atoms): 108 s on one shared H100.", "relaxations with a learned potential, and not DFT (178 atoms): 2 s on one shared H100.", "rev-vdW-DF2 relaxation of a slab in our DFT code, 4 runs (178 atoms): 432 to 754 s each on 16 vCPUs (AMD EPYC).", "a run of our DFT code that needed more memory (178 atoms): 257 s on 16 vCPUs (AMD EPYC).", "rev-vdW-DF2 single point on a slab in our DFT code, with a search for lower electronic states (178 atoms): 998 s on 32 vCPUs (AMD EPYC).", "a search for a fragment's poses with the learned potential PET-MAD (193 atoms): 1,381 s on 16 vCPUs (AMD EPYC).", "a search for a step's saddles with the learned potential PET-MAD, 5 runs (193 to 221 atoms): 1,390 to 8,121 s each on 16 vCPUs (AMD EPYC, Intel Xeon).", "a search for a fragment's poses among spectators with the learned potential PET-MAD (221 atoms): 1,370 s on 16 vCPUs (AMD EPYC).", "rev-vdW-DF2 search for a saddle and its ends in our DFT code, with the learned potential PET-MAD choosing the steps, 3 runs (221 atoms): 4,899 to 26,128 s each on 16 vCPUs (AMD EPYC, Intel Xeon).", "r²SCAN+rVV10 single point on a slab in our DFT code, with a search for lower electronic states (178 atoms): 746 s on 16 vCPUs (AMD EPYC).", "optB88-vdW single point on a slab in our DFT code, with a search for lower electronic states (178 atoms): 269 s on 16 vCPUs (AMD EPYC).", "RPBE single point on a slab in our DFT code, with a search for lower electronic states (178 atoms): 206 s on 16 vCPUs (AMD EPYC).", "rev-vdW-DF2 single point on a slab in our DFT code, with a search for lower electronic states (178 atoms): 129 s on 16 vCPUs (AMD EPYC).", "rev-vdW-DF2 relaxation of a held top in our DFT code, with the learned potential PET-MAD choosing the steps (221 atoms): 261 s on 16 vCPUs (AMD EPYC).", "a run of our DFT code that needed more memory (221 atoms): 939 s on 32 vCPUs (AMD EPYC).", "rev-vdW-DF2 single point on a slab in our DFT code, with a search for lower electronic states (221 atoms): 2,028 s on 60 vCPUs (Intel Xeon).", "r²SCAN+rVV10 single point on a slab in our DFT code, with a search for lower electronic states (221 atoms): 835 s on 32 vCPUs (Intel Xeon).", "optB88-vdW single point on a slab in our DFT code, with a search for lower electronic states (221 atoms): 197 s on 32 vCPUs (AMD EPYC).", "RPBE single point on a slab in our DFT code, with a search for lower electronic states (221 atoms): 151 s on 32 vCPUs (AMD EPYC).", "rev-vdW-DF2 force constants of an adsorbate by finite differences in our DFT code, 8 runs (221 atoms): 1,931 to 4,412 s each on 16 vCPUs (AMD EPYC, Intel Xeon)."]}